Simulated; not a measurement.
{"formula": "GdCd4O(BO3)3", "space_group": "Cm", "property": "effective masses", "method": {"name": "r²SCAN without spin–orbit coupling or phonons, as the bare bands' conductivity masses, averaged over each edge's carriers at 300 K", "program": "The DFT code and BoltzTraP2 26.3.1", "known_error": "We have no test on magnets, whose masses depend strongly on the functional."}, "notes": ["A carrier's mass is the harmonic mean over directions.", "The distance to the next band is the least at one k-point, among the states within 0.1 eV of the edge.", "Spin–orbit coupling on its heavy atoms can change the masses markedly.", "The moments are held in their order, which a real crystal may have lost at 300 K. Another order, even of nearly the same energy, can halve or double a heavy mass.", "The remaining notes are on the crystal's structure and ground state.", "The gap in r²SCAN is typically 20 to 30% too narrow, by our tests.", "r²SCAN can choose the wrong magnetic order, or give one to a crystal that really has none."], "values": {"electron_mass_mₑ": 0.41, "electron_masses_by_direction_mₑ": {"along b": 0.38, "at 14° from the normal to the bc plane": 0.39, "at 14° from c": 0.45}, "electron_density_of_states_mass_mₑ": 0.4, "effective_density_of_conduction_states_at_300_K_per_cm3": 6.4e+18, "distance_to_the_next_conduction_band_of_its_spin_eV": 1.84, "hole_mass_mₑ": 2.9, "hole_masses_by_direction_mₑ": {"along b": 2.0, "at 29° from the normal to the ab plane": 2.4, "at 7° from [10−1]": 9.7}, "hole_density_of_states_mass_mₑ": 3.4, "effective_density_of_valence_states_at_300_K_per_cm3": 1.6e+20, "distance_to_the_next_valence_band_of_its_spin_eV": 0.06}, "structure": {"cell": {"a": 7.934, "b": 15.711, "c": 3.528, "beta": 100.12}, "sites": [["Gd", "2a", 0.0018, 0, -0.0058], ["Cd", "4b", 0.1435, 0.3874, 0.336], ["Cd", "4b", 0.2677, 0.1842, 0.6394], ["B", "2a", 0.3752, 0, 0.7082], ["B", "4b", 0.4579, 0.3036, 0.091], ["O", "2a", 0.2011, 0, 0.5849], ["O", "2a", 0.8224, 0, 0.4209], ["O", "4b", 0.0968, 0.1435, 0.0736], ["O", "4b", 0.298, 0.3255, 0.8963], ["O", "4b", 0.4614, 0.0764, 0.7691], ["O", "4b", 0.4797, 0.232, 0.3158]], "relaxed_in": "r²SCAN", "starting_structure": "a measured one from the Crystallography Open Database"}, "ground_state": {"method": "r²SCAN", "program": "dft", "energy_above_hull_meV_per_atom": 6, "magnetic_order": "antiferromagnetic"}, "notes_on_the_results": {"notes": ["The magnetic cell is twice as large as the crystal's primitive cell. That folds the bands, so the next band can be the same one, brought from another wavevector."]}, "run_times": {"this_property": ["r²SCAN single point with band energies, 6 runs (36 atoms, 96 k-points, spin-polarised): from 66 s (bands at 46 k-points) to 5.2 min (bands at 320 k-points) on 16 vCPUs (AMD EPYC), summing to 20 min.", "BoltzTraP2, band interpolation and Boltzmann transport (36 atoms, 14 bands, 601 irreducible k-points): 25 s on 4 vCPUs (AMD EPYC).", "Together these used 5.4 vCPU-hours."]}}